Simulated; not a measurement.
{"formula": "Y2Co2Si2C", "space_group": "C2/m", "property": "electric field gradients and quadrupole couplings", "method": {"name": "r²SCAN", "program": "dft", "known_error": "In our tests on 74 crystals, none a known magnet or with a U, 83 quadrupole couplings lay typically 10% from the measured ones, but small ones can be far off, and in four salts with nearly degenerate d orbitals Fe's Mössbauer splittings were mostly 1.6 to 3 times too large."}, "notes": ["The gradients are for atoms at rest. Vzz is the tensor's principal value of largest size. A coupling is the size of eQVzz/h, for the isotope's tabulated quadrupole moment Q (Stone, IAEA, INDC(NDS)-0833, 2021).", "The gradients are those of the magnetic state, whose order, uneven filling of the orbitals or slight distortion can give a site a gradient or an asymmetry that the structure's symmetry forbids. Where it makes a site's atoms differ, the largest is given. An NQR line leaves out the hyperfine field of that order, which would split it.", "The remaining notes are on the crystal's structure and ground state.", "r²SCAN can give a metal moments that are too large, or that the real one lacks, and can choose the wrong order."], "caution": "Some of these results are doubtful; see the notes after them.", "values": {"sites": {"Y": {"Vzz_1e21_V_per_m2": -2.03, "asymmetry": 0.53}, "Co": {"Vzz_1e21_V_per_m2": 3.71, "asymmetry": 0.55, "Vzz_axis": "at 33° to its shortest bond (to C)", "isotope": "59Co", "quadrupole_coupling_size_MHz": 37.7, "highest_NQR_line_MHz": 7.82}, "Si": {"Vzz_1e21_V_per_m2": 3.5, "asymmetry": 0.15}, "C": {"Vzz_1e21_V_per_m2": -2.86, "asymmetry": 0.54}}}, "structure": {"cell": {"a": 10.583, "b": 3.884, "c": 6.789, "beta": 129.98}, "sites": [["Y", "4i", 0.438, 0, 0.703], ["Co", "4i", 0.1983, 0, 0.089], ["Si", "4i", 0.158, 0, 0.7091], ["C", "2a", 0, 0, 0]], "relaxed_in": "r²SCAN", "starting_structure": "a calculated one from the Open Quantum Materials Database"}, "ground_state": {"method": "r²SCAN", "program": "dft", "energy_above_hull_meV_per_atom": 0, "magnetic_order": "antiferromagnetic"}, "notes_on_the_results": {"notes": ["By Löwdin's projections, Co's d orbitals hold 7.86 electrons, and dxy + dx²−y² − (dxz + dyz)/2 − dz² is +0.23, with z along the axis of Vzz. These counts move charge from anions to cations, so they compare only between sites with like neighbours, and to about 0.03 electron. A positive imbalance makes Vzz more positive, but uneven p orbitals, which aren't counted, often outweigh it.", "At Y, Si and C, a coarser mesh of k-points may change the gradient by up to a quarter, or by 0.04 × 10²¹ V/m² where it is small."]}, "run_times": {"this_property": ["r²SCAN single point with electric field gradients, 2 runs (14 atoms, spin-polarised): 30 s (480 k-points) and 90 s (960 k-points) on 16 vCPUs (AMD EPYC).", "r²SCAN single point (14 atoms, 576 k-points, spin-polarised): 55 s on 16 vCPUs (AMD EPYC).", "Together these used 47 vCPU-minutes."]}}